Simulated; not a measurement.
{"formula": "BaSrCa2Sb2O", "space_group": "I4mm", "property": "lattice thermal conductivity", "of": {"temperature_K": 300}, "method": {"name": "the phonons' Boltzmann equation with three-phonon, four-phonon and isotope scattering, and wave-like tunnelling between branches, on forces from r²SCAN+rVV10", "program": "The DFT code, phono3py 4.13 and FourPhonon 1.3, with our own scripts for the force constants", "known_error": "In our test of r²SCAN near 300 K on 44 crystals that are bonded in three dimensions, it lay typically 13% above single crystals' measured values and 50% above polycrystals', and one in ten was off by a factor of 2."}, "notes": ["Ba and Sr are ordered here on sites with like surroundings, over which a real sample may mix them at random. The conductivity is the ordered model's. Scattering by disorder is left out, so the disordered alloy's may be several times lower, above all where it mixes unlike masses.", "The conductivity is a mean over directions, for the perfect lattice as it is at 0 K, whether or not that survives to this temperature.", "The force constants were fitted to the forces in 148 randomly displaced supercells, with Born charges found by perturbation theory with r²SCAN.", "The strongest bonds set the cubic forces' share, which says little of a loosely held atom.", "The carriers' medians are weighted by the heat that each mode carries, and that of the free path needn't be the product of the other two. These medians follow whichever modes still carry the heat, so more scattering can raise them.", "The carriers' speed along a direction is only its part that way, and the figures that name no direction are of the mean.", "Branches are counted from the lowest at each wavevector.", "The phonons' mesh has 1,350 wavevectors, and a listed mode's share of the heat is that of all its equivalent wavevectors together. The modes nearest Γ also stand for the longer waves that the mesh misses, so their shares, and those of the lowest frequencies, depend on the mesh.", "Tunnelling between branches is in the conductivity, and is left out of the shares of the heat and of the medians.", "An element's sites are numbered in the order in which the structure lists them.", "Wavevectors q are in the reciprocal axes of the conventional cell.", "The values leave out spin–orbit coupling.", "The remaining notes are on the crystal's structure and ground state.", "Without spin–orbit coupling, a narrow gap in r²SCAN+rVV10 of a compound of Sb, Te, Hg or Tl can be too wide as well as too narrow.", "With spin–orbit coupling a gap in r²SCAN+rVV10 is usually too narrow, so it needn't be nearer the real one than the gap without."], "values": {"conductivity_W_per_m_K": 4.0, "conductivity_by_axis_W_per_m_K": {"a": 5.0, "b": 5.0, "c": 1.8}, "isotopically_pure_conductivity_W_per_m_K": 4.0, "conductivity_in_100_nm_grains_W_per_m_K": 2.6, "conductivity_by_axis_within_one_100_nm_grain_W_per_m_K": {"a": 3.5, "b": 3.5, "c": 0.94}, "frequency_below_which_heat_is_carried_in_100_nm_grains_cm-1": {"50%": 63, "90%": 186}, "percent_of_heat_by_the_lowest_three_branches_in_100_nm_grains": 61, "lattice_thermal_diffusivity_mm2_per_s": 2.9, "isochoric_heat_capacity_MJ_per_m3_K": 1.36, "heat_carriers": {"median_free_path_nm": 35, "median_speed_km_per_s": 2.4, "median_lifetime_ps": 15, "percent_of_heat_capacity_that_carries_half_the_heat": 1.4}, "heat_carriers_along_the_best_direction": {"median_speed_km_per_s": 2.1, "median_lifetime_ps": 14, "percent_of_heat_capacity_that_carries_half_the_heat": 1.1}, "heat_carriers_along_the_worst_direction": {"median_speed_km_per_s": 1.6, "median_lifetime_ps": 29, "percent_of_heat_capacity_that_carries_half_the_heat": 0.16}, "frequency_below_which_heat_is_carried_cm-1": {"50%": 48, "90%": 155}, "percent_of_heat_by_frequency_cm-1": {"0 to 25": 23, "25 to 50": 29, "50 to 75": 22, "75 to 100": 8, "100 to 125": 5, "125 to 150": 3, "150 to 175": 3, "175 to 200": 2, "200 to 225": 2, "over 225": 4}, "percent_of_heat_by_branch": {"1": 25, "2": 25, "3": 23, "4": 4, "5": 3, "6": 2, "7 to 21": 19}, "modes_that_carry_the_most_heat": [{"branch": 1, "at": "q = (1/15, 0, 0)", "equivalent_wavevectors": 4, "frequency_cm-1": 11, "speed_km_per_s": 2.4, "lifetime_ps": 310, "percent_of_heat": 4.3}, {"branch": 3, "at": "q = (1/15, 0, 0)", "equivalent_wavevectors": 4, "frequency_cm-1": 20, "speed_km_per_s": 4.3, "lifetime_ps": 75, "percent_of_heat": 3.5}, {"branch": 3, "at": "q = (1/15, 0, 1/3)", "equivalent_wavevectors": 8, "frequency_cm-1": 31, "speed_km_per_s": 3.8, "lifetime_ps": 35, "percent_of_heat": 2.8}, {"branch": 3, "at": "q = (1/15, 1/15, 1/3)", "equivalent_wavevectors": 8, "frequency_cm-1": 38, "speed_km_per_s": 4.1, "lifetime_ps": 27, "percent_of_heat": 2.1}, {"branch": 3, "at": "q = (2/15, 1/15, 1/3)", "equivalent_wavevectors": 16, "frequency_cm-1": 52, "speed_km_per_s": 3.9, "lifetime_ps": 17, "percent_of_heat": 2.0}, {"branch": 2, "at": "q = (1/15, 0, 1/3)", "equivalent_wavevectors": 8, "frequency_cm-1": 21, "speed_km_per_s": 2.8, "lifetime_ps": 44, "percent_of_heat": 1.9}, {"branch": 1, "at": "q = (1/15, 1/15, 0)", "equivalent_wavevectors": 4, "frequency_cm-1": 15, "speed_km_per_s": 2.4, "lifetime_ps": 130, "percent_of_heat": 1.7}, {"branch": 2, "at": "q = (0, 0, 1/3)", "equivalent_wavevectors": 2, "frequency_cm-1": 14, "speed_km_per_s": 2.1, "lifetime_ps": 190, "percent_of_heat": 1.7}], "heat_capacity_weighted_anharmonic_linewidth_percent_of_frequency": 2.4, "cubic_forces_at_classical_thermal_displacements_percent_of_harmonic": 16, "four_phonon_percent_of_heat_carrying_phonons_scattering": 8, "tunnelling_percent_of_conductivity": 3}, "structure": {"cell": {"a": 4.823, "c": 17.336}, "sites": [["Ba", "2a", 0, 0, 0], ["Sr", "2a", 0, 0, 0.3303], ["Ca", "4b", 0, 0.5, 0.1719], ["Sb", "2a", 0, 0, 0.5415], ["Sb", "2a", 0, 0, 0.8003], ["O", "2a", 0, 0, 0.1794]], "relaxed_in": "r²SCAN+rVV10", "starting_structure": "a calculated one from the Open Quantum Materials Database"}, "ground_state": {"method": "r²SCAN+rVV10", "program": "dft", "energy_above_hull_meV_per_atom": 4, "magnetic_order": "none"}, "notes_on_the_results": {"notes": ["The conductivity would be 10% higher without four-phonon scattering, and 1% lower in the relaxation-time approximation.", "Our own correction for the longest sound waves, which phono3py's mesh samples poorly, gives 10% of the conductivity.", "The grains' walls are taken to scatter every phonon. The conductivity in grains includes 0.11 W/(m K) of tunnelling, which was calculated again with the walls' scattering added to the modes' widths. The values by axis within one grain include tunnelling.", "By the fitted force constants, the lowest optical mode at Γ is 66 cm⁻¹, moving the atoms mostly perpendicular to c, with 50% of its kinetic energy on Sb (33% on Sb2 and 17% on Sb1), 33% on Ba and 15% on Sr; and the lowest mode of the waves that double the cell, at the zone-boundary point q = (0, 0, 1), is 32 cm⁻¹, moving the atoms mostly perpendicular to c, with 47% of its kinetic energy on Sb (24% on Sb1 and 23% on Sb2), 25% on Ba and 15% on Ca. Under 40 cm⁻¹ the fit can be off by tens of cm⁻¹, and can hide a weak instability. A mode can be low because its atoms are heavy, so these shares needn't show which atom is held most loosely.", "A separate calculation of its harmonic spectrum, by frozen waves, found no imaginary mode at its own wavevectors."]}, "run_times": {"this_property": ["Drawing of randomly displaced supercells: 1 s on 4 vCPUs (AMD EPYC).", "r²SCAN+rVV10 single point, 84 runs: from 8 s (21 atoms, 16 k-points) to 21 s (35 atoms, 3×3×3 k-mesh) on 16 vCPUs, summing to 16 min.", "r²SCAN+rVV10 single point, 68 runs: from 19 s (21 atoms, 12 k-points) to 30 s (28 atoms, 8 k-points) on 4 vCPUs (AMD EPYC), summing to 28 min.", "r²SCAN DFPT permittivity and Born charges with their ground state (7 atoms, 147 k-points, 588-point k-mesh for the density and further k-points of its own for the field's response): 48 s on 16 vCPUs (AMD EPYC).", "phono3py and FourPhonon, phonon Boltzmann transport with three-phonon scattering and randomly sampled four-phonon processes, after a fit of force constants to given forces (7 atoms, 1,350 three-phonon q-points): 3.3 min on 16 vCPUs (AMD EPYC).", "Together these used 7.2 vCPU-hours."]}}